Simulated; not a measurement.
{"formula": "Sr2CoGe2O7", "space_group": "P-42_1m", "property": "magnetic ground state among collinear orders", "method": {"name": "r²SCAN+U (U = 2.3 eV on Co)", "program": "dft", "known_error": "On oxides and halides with a U in our tests, it told rightly whether a magnet has a net moment or is an antiferromagnet in 158 of 184, missed measured ordered moments by 0.3 μB on average, and gave an order to 10 of 11 that really have none."}, "notes": ["The moments are spins alone, and a site's is that within a sphere whose radius is about 0.4 of its atom's shortest bond.", "A label such as O3 counts that element's sites, in the structure's order.", "In our tests on oxides, the gap in r²SCAN with a U missed measured ones by 0.5 eV on average, and was about as often too wide as too narrow."], "caution": "Some of these results are doubtful; see the notes after them.", "values": {"magnetic_order": "antiferromagnetic", "kind_of_order_is_decided_in_this_method": true, "net_moment_μB_per_formula_unit": 0.0, "site_moments_μB": {"Co": [2.5, -2.5], "O3": [0.04, -0.04]}, "list_of_orders": [{"order": "the ground state's order (spins opposed in none of the Co–Co pairs at 5.33 Å and all at 5.79 Å)", "energy_meV_per_magnetic_atom": -2.8}, {"order": "spins opposed in all of the Co–Co pairs at 5.33 Å and all at 5.79 Å", "energy_meV_per_magnetic_atom": -2.8}, {"order": "spins opposed in none of the Co–Co pairs at 5.33 Å and half at 5.79 Å", "energy_meV_per_magnetic_atom": -1.4}, {"order": "spins opposed in all of the Co–Co pairs at 5.33 Å and half at 5.79 Å", "energy_meV_per_magnetic_atom": -1.4}, {"order": "parallel spins", "energy_meV_per_magnetic_atom": 0}]}, "measured": ["Measured: saturation moment per atom 0.275 μB (in a saturating field, along c, 1.4 K, pulsed-field magnetization).", "Measured: saturation moment per atom 0.285 μB (in a saturating field, in the basal plane, 1.4 K, pulsed-field magnetization)."], "structure": {"cell": {"a": 8.182, "c": 5.328}, "sites": [["Sr", "4e", 0.1653, 0.6653, 0.4933], ["Co", "2a", 0, 0, 0], ["Ge", "4e", 0.3574, 0.8574, 0.0496], ["O", "2c", 0, 0.5, 0.8179], ["O", "4e", 0.3615, 0.8615, 0.7264], ["O", "8f", 0.0815, 0.1798, 0.7909]], "relaxed_in": "r²SCAN+U (U = 2.3 eV on Co)", "starting_structure": "a measured one from the Crystallography Open Database"}, "ground_state": {"method": "r²SCAN+U", "program": "dft", "energy_above_hull_meV_per_atom": 0}, "notes_on_the_results": {"notes": ["By their coarse meshes of k-points, the list's energies can be several meV off.", "One compound that might be among its lowest competing phases, Co₂₉Ge₁₃O₅₆ (from the Materials Project, space group R3, with 98 atoms in its primitive cell), went uncalculated, so the energy above the hull may be too low.", "Spins are parallel out to 5.33 Å, and opposed in all of the Co–Co pairs at 5.79 Å and in all at 7.87 Å. The spins form alternating (100) layers, 4.1 Å apart.", "This is the lowest state found from seven collinear starts. The list's distances and energies, per Co, are from rougher runs with fewer k-points, on the structure relaxed from parallel spins. With the full k-points, and relaxed only where that promised a gain, this state lies 2.8 meV per Co below parallel spins. The list leaves out further states, from +0.1 up.", "The electrons with a U may settle in several states, and this is the lowest that a search found in this cell."]}}